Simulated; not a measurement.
{"formula": "BaRu(BO3)2", "space_group": "R-3", "property": "Bader charges", "method": {"name": "r²SCAN, with Bader's analysis of the density", "program": "our DFT code", "known_error": "In our tests on over 100 crystals, our DFT code's and VASP's mean charges of an element differed by 0.01 e in the median, and by about 0.3 e at most, in perchlorates, where our DFT code's match a calculation with all the electrons."}, "notes": ["A Bader charge is not an oxidation state: in a salt it's usually smaller, and in an alloy it also counts how the atoms share the space.", "Our own script averages the atoms' charges, and gives any maximum of the density on a bond between two like atoms of a non-metal or metalloid to those atoms.", "The remaining notes are on the crystal's structure and ground state.", "r²SCAN can choose the wrong magnetic order, or give one to a crystal that really has none."], "caution": "The crystal's structure or ground state is in some doubt; see the notes after the results.", "structure": {"cell": {"a": 5.014, "c": 17.075}, "sites": [["Ba", "3a", 0, 0, 0], ["Ru", "3b", 0, 0, 0.5], ["B", "6c", 0, 0, 0.2288], ["O", "18f", 0.0296, 0.4406, 0.9009]], "relaxed_in": "r²SCAN", "starting_structure": "a calculated one from the Alexandria database"}, "values": {"mean_charges_e": {"Ba": 1.69, "Ru": 2.0, "B": 2.41, "O": -1.42}, "mean_basin_volumes_Å3": {"Ba": 24.1, "Ru": 10.7, "B": 1.7, "O": 14.3}}, "ground_state": {"method": "r²SCAN", "program": "our DFT code", "energy_above_hull_meV_per_atom": 71, "magnetic_order": "antiferromagnetic", "kind_of_order_is_decided_in_this_method": false}, "notes_on_the_results": {"notes": ["The remaining notes are on the crystal's structure and ground state.", "The magnetic order is undecided, since the lowest states are too close to rank with confidence.", "The gap depends on the order: in r²SCAN and on the same k-points, another state, with a net moment of 2.0 μB per formula unit, has a gap that is 0.07 eV narrower.", "Without a U, the gap in r²SCAN of a compound with moments on an open d shell can be several times too narrow.", "The ground state leaves out spin–orbit coupling, which is strong on Ru, and can change or remove the moments, and with them the order and any gap."]}, "run_times": {"this_property": ["Our DFT code, r²SCAN single point with Bader charges (20 atoms, 200 k-points, spin-polarised): 19 s on 16 vCPUs (AMD EPYC)."]}}